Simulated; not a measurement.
{"formula": "ZnCoTi(PO4)3", "space_group": "R3c", "property": "effective masses", "method": {"name": "r²SCAN+U without spin–orbit coupling or phonons, as the bare bands' conductivity masses, averaged over each edge's carriers at 300 K", "program": "The DFT code and BoltzTraP2 26.3.1"}, "notes": ["A carrier's mass is the harmonic mean over directions.", "The distance to the next band is the least at one k-point, among the states within 0.1 eV of the edge.", "The moments are held in their order, which a real crystal may have lost at 300 K. Another order, even of nearly the same energy, can halve or double a heavy mass.", "Values are capped at 50 mₑ. A heavier mass is only rough, and the interpolation's noise can make it far too light.", "These masses can depend strongly on the U, and with the same U two codes differed by a quarter in one of our tests. Real carriers in such a crystal may hop as small polarons, which are left out.", "Coordinates of k are in the reciprocal axes of the conventional cell.", "The remaining notes are on the crystal's structure and ground state.", "In our tests on oxides, the gap in r²SCAN with a U missed measured ones by 0.5 eV on average, and was about as often too wide as too narrow.", "r²SCAN+U can choose the wrong magnetic order, or give one to a crystal that really has none."], "caution": "Some of these results are doubtful; see the notes after them.", "structure": {"cell": {"a": 8.543, "c": 20.397}, "sites": [["Zn", "6a", 0, 0, -0.0002], ["Co", "6a", 0, 0, 0.1409], ["Ti", "6a", 0, 0, 0.3528], ["P", "18b", 0.0388, 0.3717, 0.412], ["O", "18b", 0.0035, 0.191, 0.8067], ["O", "18b", 0.0193, 0.1824, 0.4213], ["O", "18b", 0.1414, 0.4642, 0.3505], ["O", "18b", 0.1669, 0.4833, 0.7392]], "relaxed_in": "r²SCAN+U (U = 2.3 eV on Co and 1.4 eV on Ti)", "starting_structure": "a calculated one from the Alexandria database"}, "values": {"electron_mass_mₑ": "over 50", "electron_masses_by_direction_mₑ": {"in the ab plane": "over 50", "along c": "over 50"}, "electron_density_of_states_mass_mₑ": 33, "effective_density_of_conduction_states_at_300_K_per_cm3": 4.7e+21, "conduction_bottom_at": "zone-boundary point k = (0.5, 0, 0.5)", "distance_to_the_next_conduction_band_of_its_spin_eV": 0.0, "hole_mass_mₑ": 2.8, "hole_masses_by_direction_mₑ": {"in the ab plane": 2.0, "along c": 12}, "hole_density_of_states_mass_mₑ": 3.1, "effective_density_of_valence_states_at_300_K_per_cm3": 1.3e+20, "valence_top_at": "Γ", "distance_to_the_next_valence_band_of_its_spin_eV": 0.02}, "ground_state": {"method": "r²SCAN+U", "program": "dft", "energy_above_hull_meV_per_atom": 35, "magnetic_order": "antiferromagnetic", "kind_of_order_is_decided_in_this_method": false}, "notes_on_the_results": {"notes": ["The conduction band comes within 0.02 eV of its bottom at Γ too.", "Electrons, whose edge lies at the zone-boundary point k = (0.5, 0, 0.5): 130 mₑ in the ab plane and 95 along c, with a harmonic mean of 110. Their band comes within 0.02 eV of that edge at Γ, where the gap counts as direct. Their density-of-states mass, with all bands and valleys, is 32.8 mₑ. At the edge's own wavevector, the next band of its spin lies 0.03 eV higher. Among the states within 0.1 eV of the edge, that vertical distance falls to zero.", "The gap of these bands, 1.71 eV, is well under HSE06's, 3.07, but HSE06 can overstate the gaps of such compounds, so either may be the nearer."], "on_the_method": {"known_error": "We have no test on magnets or on bands as narrow as its electrons', whose masses depend strongly on the functional and the U, and whose real carriers often hop as small polarons."}}, "run_times": {"this_property": ["r²SCAN+U single point with band energies, 6 runs (36 atoms, 98 k-points, spin-polarised): from 27 s (bands at 1 k-point) to 4.9 min (bands at 320 k-points) on 16 vCPUs (AMD EPYC), summing to 13 min.", "BoltzTraP2, band interpolation and Boltzmann transport (36 atoms, 16 bands, 131 irreducible k-points): 9 s on 4 vCPUs (AMD EPYC).", "Together these used 3.5 vCPU-hours."]}}